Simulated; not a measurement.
{"formula": "Au4In3Si", "space_group": "Pmm2", "property": "optical response and colour of a metal", "method": {"name": "r²SCAN", "program": "dft", "known_error": "In our tests on 21 metals, its reflectance near 633 nm missed the measured one by 4 percentage points in the median, but by 19 to 28 in copper, TiN and AuAl₂, and in an earlier test by 38 in VN."}, "notes": ["The spectrum is that of independent particles, without local fields or spin–orbit coupling. The free electrons' damping isn't calculated, but taken as 0.1 eV. The transitions between bands are smeared by 0.1 eV, and their lifetimes, which would smooth peaks and dips, are left out.", "A reflectance is a flat surface's at normal incidence, and the colour is that of its mirror reflection in daylight. They and ε are means over polarisations. The film is free-standing and has that mean ε, and the sunlight is AM1.5G. The sphere is far smaller than the wavelength, and a value for a range is a mean over photon energy.", "r²SCAN puts the filled d bands of Au too high, so any transitions from them begin too low, in a true metal by some tenths of an eV.", "The lowest plasmon is taken as the first energy at which ε₁ rises through zero with an ε₂ under 2, or under 5 if that zero is sharp. The strongest peak of energy loss can lie far higher. Over 8 eV ε₁ often grazes zero, so the plasmon can be many eV wide, and another zero could have counted. Its energy hasn't been tested against measurement."], "values": {"unscreened_plasma_energy_of_free_electrons_eV": 6.36, "least_unscreened_plasma_energy_over_polarisations_eV": 5.21, "polarisation_of_plasmon_and_onset": "along a", "lowest_plasmon_eV": 10.77, "interband_onset_eV": null, "reflectance_percent": {"450 nm": 78, "550 nm": 78, "633 nm": 80, "650 nm": 79}, "permittivity_at_633_nm": {"ε1": -27, "ε2": 24}, "interband_ε2": {"0.5 eV": 162, "0.75 eV": 90, "1 eV": 53, "1.25 eV": 46, "1.5 eV": 36, "2 eV": 22, "3 eV": 8.0, "5 eV": 3.9}, "plasmonic_quality_−ε1/ε2_at_633_nm": 1.1, "colour_CIELAB": {"L*": 91, "a*": 0, "b*": 1, "C*": 1}, "sunlight_absorbed_by_an_opaque_piece_percent": 20, "daylight_through_a_10_nm_film_percent": 17, "width_of_hyperbolic_range_eV": 0.0, "absorption_of_a_small_sphere_in_water_um2_per_um3": {"400 to 700 nm": 9.2, "700 to 1350 nm": 2.2}, "mean_interband_ε2_from_800_to_2500_nm": 69}, "structure": {"cell": {"a": 3.657, "b": 4.16, "c": 10.579}, "sites": [["Au", "1a", 0, 0, 0], ["Au", "1b", 0, 0.5, 0.184], ["Au", "1c", 0.5, 0, 0.5204], ["Au", "1d", 0.5, 0.5, 0.7205], ["In", "1a", 0, 0, 0.7444], ["In", "1b", 0, 0.5, 0.4526], ["In", "1c", 0.5, 0, 0.2519], ["Si", "1d", 0.5, 0.5, 0.9621]], "relaxed_in": "r²SCAN", "starting_structure": "a guess, made by putting other elements into another crystal's structure, and relaxing or resizing it with learned potentials"}, "ground_state": {"method": "r²SCAN", "program": "dft", "energy_above_hull_meV_per_atom": 106, "magnetic_order": "none"}, "notes_on_the_results": {"notes": ["The free electrons' plasma energy is 6.36 eV (6.9 along a, 6.8 along b and 5.2 along c). The plasmon is given for light polarised along a, where the crystal conducts best. With the transitions between bands, the lowest plasmon lies at 10.77 eV, where that polarisation's ε₁ rises through zero and ε₂, with the free electrons' part, is 1.4.", "For light polarised along a, the ε₂ of the transitions between bands is already over 1 at 0.3 eV, the lowest energy that is looked at, so no onset is given. A clear window, in which it stays under 1 just above the plasmon, is looked for only where the plasmon lies under 5 eV.", "At 633 nm, depending on the polarisation, it reflects 83% along a, 79% along b and 76% along c, a contrast of 7 points.", "The absorption of a small sphere of it in water has no strong, clear peak between 0.5 and 5 eV, but rises to 133 μm² per μm³ by 5 eV. The sphere's plasmon needs ε₁ near −3.5 and a small ε₂."]}, "run_times": {"this_property": ["r²SCAN single point with independent-particle optics (8 atoms, 378 k-points, 189-point k-mesh for the optics, 110 bands, k·p interpolation between the k-points): 99 s on 4 vCPUs (Intel Xeon)."]}}